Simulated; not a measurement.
{"formula": "Y2(CN2)3", "space_group": "C2/m", "property": "point defect", "of": {"defect": "interstitial Y"}, "method": {"name": "r²SCAN supercell at one k-point, searched from several starting structures in PBEsol, corrected for its size, and set against HSE06's band edges", "program": "VASP 6.6.1, with our DFT code for the band edges and the permittivity, our DFT code for the search for higher spins, and pydefect 0.10.1 for the correction", "known_error": "This sort of defect wasn't checked systematically, but donors' levels deeper than 0.1 eV were 0.4 eV from measured ones on average, and anion vacancies' 0.6 eV; formation energies were 0.5 eV off for Schottky and Frenkel pairs, nearly all in halides, and a like calculation of neutral oxygen vacancies was 0.8 eV off."}, "notes": ["Charges from +3 to −1 were calculated, in a supercell of 66 atoms whose images lie 10.1 Å apart. There, at one mean-value k-point, away from Γ, VASP relaxed 13 defect structures with PBEsol, and then, with r²SCAN, the best at each charge that the defect held. A relaxation stops, often at its first step in the second functional, once it is predicted to gain under 4 meV more in the first or 8 meV in the second, and that gain is counted. One that runs out of steps may have up to 50 meV left. The size correction (after Kumagai and Oba) uses a static permittivity of 7.9 to 15.9 by axis.", "The remaining notes are on the crystal's structure and ground state.", "The gap in r²SCAN is typically 20 to 30% too narrow, by our tests."], "structure": {"cell": {"a": 14.299, "b": 3.779, "c": 5.22, "beta": 95.95}, "sites": [["Y", "4i", 0.1342, 0, 0.5704], ["C", "2a", 0, 0, 0], ["C", "4i", 0.3284, 0, 0.9057], ["N", "4i", 0.0118, 0, 0.2354], ["N", "4i", 0.31, 0, 0.6682], ["N", "4i", 0.3434, 0, 0.1377]], "relaxed_in": "r²SCAN", "starting_structure": "a calculated one from the Materials Cloud three-dimensional crystals database, as copied in the data set Massive Atomic Diversity"}, "values": {"host_band_gap_eV": 3.57, "stable_charges": null, "transition_levels": [{"charges": "+3/+2", "above_valence_band_eV": 1.67, "below_conduction_band_eV": 1.9}, {"charges": "+2/+1", "above_valence_band_eV": 2.61, "below_conduction_band_eV": 0.96}, {"charges": "+1/0", "above_valence_band_eV": null, "below_conduction_band_eV": null}], "formation_energy_with_fermi_level_at_valence_band_top_eV": {"+3": -1.61, "+2": 0.06, "+1": 2.67, "0": null}, "formation_energy_with_fermi_level_in_mid_gap_eV": 3.63, "growth_for_these_energies": {"chemical_potentials_from_elements_at_0_K_eV": {"Y": -3.31}, "in_equilibrium_with": ["elemental C", "solid YN from the Materials Project"]}, "unpaired_electrons": {"+3": 0, "+2": 1, "+1": 2}, "capture_of_a_carrier": {"charge_before": 3, "captures": "electron", "zero_phonon_line_eV": 1.9, "relaxation_energy_eV": null, "mean_phonon_energy_meV": null, "huang_rhys_factor": null, "classical_barrier_to_nonradiative_capture_eV": null, "emission_peak_if_radiative_eV": null, "emission_width_at_300_K_eV": null}}, "ground_state": {"method": "r²SCAN", "program": "our DFT code", "energy_above_hull_meV_per_atom": 0, "magnetic_order": "none"}, "notes_on_the_results": {"notes": ["Aligned by the mean electrostatic potential, HSE06's valence-band top lies 0.47 eV below r²SCAN's, and its conduction-band bottom 0.31 eV above r²SCAN's, whose gap is 2.79 eV with the supercell's settings. Unless it is said below, a deep level stays put while those edges move, so its depth changes by that edge's shift.", "The level (+1/0) isn't given: a further electron may well be held like the one before it, but this method can't show how deeply. It isn't known whether the defect can turn negative.", "At a charge of +3, it has 7 N at 2.30 to 2.75 Å. At a charge of +2, with one unpaired electron and 48% of the atoms' spin on one Y, it has 8 N at 2.41 to 2.71 Å. At a charge of +1, with two unpaired electrons and 38% of the atoms' spin on one Y, it has 8 N at 2.43 to 2.73 Å and 3 Y at 2.94 Å.", "By these energies the crystal can't form from N₂ at 1000 K and 1 bar (−1.03 eV for N), so the growth that needs the least of that gas is taken, whether or not it is the best. From its element at 0 K, whatever else that would form, it costs 3.31 eV less.", "Where a closed shell's last filled and first empty orbitals lay close in energy and were at least partly localised, our DFT code relaxed it in r²SCAN both without spin and as a triplet. For the charge of +1, where they lay 0.10 eV apart, the triplet was then relaxed in VASP too, and there it lies 0.21 eV lower than the closed shell, and so takes its place. For the charge of −1, where they lay 0.42 eV apart, the triplet puts an electron into the conduction band, and so isn't counted as a state of the defect; its total energy is 0.19 eV higher than the closed shell's. No state with opposed spins and no net moment was sought.", "At a charge of +3 the defect can capture an electron from the conduction-band bottom, which frees 1.90 eV. The energy that the atoms then give to phonons is too sensitive to the small forces that were left on the initial structure, so it isn't given, and nor is what follows from it. Any error in HSE06's gap passes into these energies.", "This method gives each carrier all of its band edge's move from r²SCAN to HSE06, or none of it, though a carrier may really take a part. Carriers in a wide orbital are given all of it, which raises the calculated state by 0.6 eV at a charge of −1, and may be too much. So the energy at a charge of −1 turns on that, and isn't settled. That leaves the list of stable charges unsettled.", "These further numbers aren't settled. A state at a charge of 0 isn't counted, since some of the charge is in a band. If it is counted, then by r²SCAN's own states, at +3, +2, +1, 0 and −1, (+1/0) lies 0.13 eV below the conduction-band bottom. A carrier in a wide orbital is counted from its band edge there, and moves with it from r²SCAN to HSE06. The energy of so spread an electron depends on the cell. At its one k-point, the perfect crystal's lowest empty level lies 0.13 eV above the conduction-band bottom.", "These numbers aren't settled, and are only for information. The charges that came out stable are +3, +2, +1 and 0. With the Fermi level at the valence-band top, the formation energy came out at 6.13 eV or less at a charge of 0 and 9.96 eV at −1. A bound isn't a run's energy, but that of the next charge with a weakly bound carrier added.", "With the Fermi level less than 0.54 eV above the valence-band top its energy is below zero, so it would form until it had pushed the Fermi level back.", "The size correction reaches 2.1 eV, so the energy at a charge of +3 is less sure. Each charge's spin was chosen in PBEsol, unless a triplet was run as above, and at a k-point that splits degenerate levels, so a higher one may be the true one. Only its likeliest places were calculated, so a lower one may have been missed. Only the nearest neighbours are listed, so longer bonds may be left out. Where Y has a partly filled d shell, its levels are less sure, since r²SCAN misplaces such a shell. HSE06 often makes so wide a gap too narrow, by a few tenths of an eV or, in the widest, by over 2 eV, so levels may lie further from one edge or both than is given, and one just inside the true gap may be missed. The edges' error also passes into the formation energies of charged states, and of those with a shallow or localised carrier."]}, "run_times": {"this_property": ["Our DFT code, r²SCAN single point (11 atoms, 72 k-points): 6 s on 4 vCPUs (Intel Xeon).", "Our DFT code, HSE06 single point with band energies (11 atoms, 72 k-points, bands at 3 k-points): 37 s on 16 vCPUs (AMD EPYC).", "Our DFT code, r²SCAN single point with band energies (11 atoms, 162 k-points, bands at 4 k-points): 8 s on 4 vCPUs (AMD EPYC).", "Our DFT code, r²SCAN DFPT Γ-point phonons, permittivity and Born charges with their ground state (11 atoms, 135 k-points, further k-points of its own for the field's response): 19 s on 16 vCPUs (AMD EPYC).", "pydefect, finite-size charge corrections, 21 runs: 2 to 3 s each on 4 vCPUs, summing to 43 s.", "Our DFT code, r²SCAN relaxation of a supercell's atoms, to compare its spins, 4 runs (67 atoms, 1 k-point): from 37 s (2 steps) to 3.0 min (spin-polarised, 3 steps) on 4 vCPUs (Intel Xeon), summing to 6.4 min.", "Its runs, timed or not, include those on the perfect crystal, and any on an element, but not those behind its hull of competing phases."]}}